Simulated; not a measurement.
{"formula": "Ba4CoOs2O12", "space_group": "R-3m", "property": "Bader charges", "method": {"name": "r²SCAN+U (U = 2.3 eV on Co), with Bader's analysis of the density", "program": "our DFT code", "known_error": "In our tests on over 100 crystals, our DFT code's and VASP's mean charges of an element differed by 0.01 e in the median, and by about 0.3 e at most, in perchlorates, where our DFT code's match a calculation with all the electrons."}, "notes": ["Sites are numbered by element in the order of the structure's list, and are given only where an element's atoms differ by 0.05 e or more.", "A Bader charge is not an oxidation state: in a salt it's usually smaller, and in an alloy it also counts how the atoms share the space.", "Our own script averages the atoms' charges, and gives any maximum of the density on a bond between two like atoms of a non-metal or metalloid to those atoms.", "Electrons between the atoms, as in an electride, count as an atom's unless the density has a maximum there.", "The values leave out spin–orbit coupling.", "The remaining notes are on the crystal's structure and ground state.", "The magnetic orders were compared without spin–orbit coupling, which is strong on Os, and can change which is lowest.", "r²SCAN+U can choose the wrong magnetic order, or give one to a crystal that really has none."], "caution": "The crystal's structure or ground state is in some doubt; see the notes after the results.", "values": {"mean_charges_e": {"Ba": 1.62, "Co": 1.47, "Os": 2.7, "O": -1.11}, "charges_of_unlike_sites_e": {"O1": -1.03, "O2": -1.19}, "mean_basin_volumes_Å3": {"Ba": 21.3, "Co": 8.9, "Os": 9.3, "O": 12.3}}, "structure": {"cell": {"a": 5.706, "c": 27.676}, "sites": [["Ba", "6c", 0, 0, 0.1309], ["Ba", "6c", 0, 0, 0.2914], ["Co", "3a", 0, 0, 0], ["Os", "6c", 0, 0, 0.4189], ["O", "18h", 0.1566, 0.8434, 0.4548], ["O", "18h", 0.1582, 0.8418, 0.6229]], "relaxed_in": "r²SCAN+U (U = 2.3 eV on Co)", "starting_structure": "a calculated one from the Open Quantum Materials Database"}, "ground_state": {"method": "r²SCAN+U", "program": "our DFT code", "energy_above_hull_meV_per_atom": 0, "magnetic_order": "ferrimagnetic", "kind_of_order_is_decided_in_this_method": false}, "notes_on_the_results": {"notes": ["The remaining notes are on the crystal's structure and ground state.", "The magnetic order is undecided, since the lowest states are too close to rank with confidence.", "The Co and Os ions lie on a symmetry axis and, by a rough count from the net moment, may have their d level partly filled. Uniform strains that split it led to no clearly lower state, but only parallel spins, which gained nothing by it, were started from a Jahn–Teller distortion that alternates from ion to ion. So r²SCAN+U could have missed a gap that needs such a distortion, or an order of the orbitals or charges.", "The crystal comes out as a metal with its U, which suits insulators: a U favours moments, and an order of charges or orbitals that would open a gap can be missed."]}, "run_times": {"this_property": ["Our DFT code, r²SCAN+U single point with Bader charges (19 atoms, 392 k-points, spin-polarised): 68 s on 16 vCPUs (Intel Xeon)."]}}